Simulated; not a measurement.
{"formula": "La8Au2Zn", "space_group": "C2/m", "property": "Bader charges", "method": {"name": "r²SCAN, with Bader's analysis of the density", "program": "our DFT code", "known_error": "In our tests on over 100 crystals, our DFT code's and VASP's mean charges of an element differed by 0.01 e in the median, and by about 0.3 e at most, in perchlorates, where our DFT code's match a calculation with all the electrons."}, "notes": ["Sites are numbered by element in the order of the structure's list, and are given only where an element's atoms differ by 0.05 e or more.", "A Bader charge is not an oxidation state: in a salt it's usually smaller, and in an alloy it also counts how the atoms share the space.", "Our own script averages the atoms' charges, and gives any maximum of the density on a bond between two like atoms of a non-metal or metalloid to those atoms.", "Electrons between the atoms, as in an electride, count as an atom's unless the density has a maximum there.", "The values leave out spin–orbit coupling."], "values": {"mean_charges_e": {"La": 0.74, "Au": -2.11, "Zn": -1.66}, "charges_of_unlike_sites_e": {"La1": 0.49, "La2": 1.05, "La3": 0.66, "La4": 0.75}, "mean_basin_volumes_Å3": {"La": 29.7, "Au": 36.2, "Zn": 32.9}}, "structure": {"cell": {"a": 19.215, "b": 5.275, "c": 7.184, "beta": 109.48}, "sites": [["La", "4i", 0.0868, 0, 0.4719], ["La", "4i", 0.171, 0, 0.0046], ["La", "4i", 0.3024, 0, 0.6587], ["La", "4i", 0.4801, 0, 0.222], ["Au", "4i", 0.3288, 0, 0.2625], ["Zn", "2a", 0, 0, 0]], "relaxed_in": "r²SCAN", "starting_structure": "a calculated one from the Alexandria database"}, "ground_state": {"method": "r²SCAN", "program": "our DFT code", "energy_above_hull_meV_per_atom": 12, "magnetic_order": "none"}, "run_times": {"this_property": ["Our DFT code, r²SCAN single point with Bader charges (11 atoms, 288 k-points): 25 s on 16 vCPUs (AMD EPYC)."]}}